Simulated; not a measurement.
{"formula": "Ca2Pd4SnGe3", "space_group": "P-4m2", "property": "plasma frequency and Fermi velocity", "method": {"name": "r²SCAN", "program": "The DFT code and BoltzTraP2 26.3.1", "known_error": "In our tests on 28 metals, its plasma frequencies missed the measured ones by 13% in the median and were mostly too high, most of all in the magnets Fe and FeSn, at 1.7 and 2.6 times the measured."}, "notes": ["BoltzTraP2 interpolated the bands from 680 irreducible k-points. The sums over the Fermi surface are at 300 K, without spin–orbit coupling. The plasma frequency is Drude's, unscreened. All electrons are taken to have one mean free path λ, which isn't calculated. Correlations that make electrons heavier are left out."], "structure": {"cell": {"a": 4.302, "c": 10.575}, "sites": [["Ca", "2g", 0, 0.5, 0.2417], ["Pd", "1a", 0, 0, 0], ["Pd", "1b", 0.5, 0.5, 0], ["Pd", "2g", 0, 0.5, 0.6462], ["Sn", "1c", 0.5, 0.5, 0.5], ["Ge", "1d", 0, 0, 0.5], ["Ge", "2g", 0, 0.5, 0.8777]], "relaxed_in": "r²SCAN", "starting_structure": "a calculated one from the Alexandria database"}, "values": {"plasma_frequency_eV": 5.03, "rms_fermi_velocity_1e5_m_per_s": 6.72, "resistivity_times_mean_free_path_1e-16_ohm_m2": 13.3, "lowest_plasma_frequency_eV": 2.73, "highest_plasma_frequency_eV": 5.85, "resistivity_times_mean_free_path_along_best_axis_1e-16_ohm_m2": 9.77, "resistivity_times_mean_free_path_along_worst_axis_1e-16_ohm_m2": 48.9}, "ground_state": {"method": "r²SCAN", "program": "dft", "energy_above_hull_meV_per_atom": 30, "magnetic_order": "none"}, "notes_on_the_results": {"notes": ["The plasma frequency is 5.85 eV in the ab plane and 2.73 along c, with a root mean square of 5.03. On their own k-mesh, these sums have 0.42 states per eV and atom at the Fermi level.", "The resistivity times λ is 9.77 × 10⁻¹⁶ Ω m² in the ab plane and 48.9 along c, with a harmonic mean of 13.3."]}, "run_times": {"this_property": ["r²SCAN single point with band energies (10 atoms, 256 k-points, bands at 50 k-points): 37 s on 4 vCPUs (AMD EPYC).", "r²SCAN single point with band energies, 6 runs (10 atoms, 256 k-points): from 15 s (bands at 115 k-points) to 37 s (bands at 320 k-points) on 16 vCPUs (AMD EPYC), summing to 3.0 min.", "BoltzTraP2, band interpolation and Boltzmann transport, 4 runs (10 atoms, 7 bands): from 4 s (115 irreducible k-points) to 11 s (680 irreducible k-points) on 4 vCPUs (AMD EPYC), summing to 25 s.", "Together these used 52 vCPU-minutes."]}}